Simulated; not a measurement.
{"formula": "CdO", "space_group": "P6_3mc", "property": "Seebeck coefficient against doping and temperature", "of": {"carriers": "holes"}, "method": {"name": "Boltzmann equation at a constant relaxation time, on r²SCAN's bands with spin–orbit coupling", "program": "The DFT code and BoltzTraP2 26.3.1", "known_error": "In our tests on 18 doped crystals with gaps under 1 eV in r²SCAN, it missed 76 measured coefficients by 24 μV/K in the median, and nine in ten by under 100."}, "notes": ["BoltzTraP2 interpolated the bands from 150 k-points that symmetry leaves distinct, and misses further points near the edges by about 1 meV.", "The undoped values hang on the gap, and the coefficient above all on the assumption that electrons and holes have the same relaxation time.", "Each mass is that of one parabolic band with as many holes and the same conductivity or Seebeck coefficient. Those are of the holes alone, and count the undoped crystal's own among them.", "The values without an axis are for grains of all orientations side by side.", "While one sign of carrier conducts, the coefficient depends on how the relaxation time changes with energy, and not on its length. The second set of values has scattering in proportion to the density of states, which in doped crystals missed measurements by more, nearly always falling short, and sometimes had the wrong sign.", "Doping only moves the Fermi level in the static crystal's bands, which is crude at 10²¹ per cm³. Phonon drag and polarons are left out, and whether the crystal can be so doped or so heated isn't calculated.", "The remaining notes are on the crystal's structure and ground state.", "The gap of an oxide of Zn, Cd, In or tetravalent Sn in r²SCAN is often half the real one."], "caution": "Some of these results are doubtful; see the notes after them.", "values": {"net_doping_per_cm3": [1e+18, 1e+19, 1e+20, 1e+21], "seebeck_coefficient_microvolt_per_K": {"300 K": [78, 392, 226, 80], "600 K": [-127, 7, 301, 150], "900 K": [-106, -81, 223, 202]}, "seebeck_coefficient_with_scattering_by_density_of_states_microvolt_per_K": {"300 K": [-314, -196, 103, 37], "600 K": [-103, -158, -241, 50], "900 K": [-71, -85, -171, -93]}, "seebeck_coefficient_by_axis_microvolt_per_K": {"a": {"300 K": [93, 387, 222, 78], "600 K": [-121, 17, 298, 147], "900 K": [-100, -73, 227, 199]}, "c": {"300 K": [20, 418, 245, 89], "600 K": [-144, -22, 313, 159], "900 K": [-122, -101, 212, 210]}}, "conductivity_over_relaxation_time_1e18_per_ohm_m_s": {"300 K": [0.036, 0.16, 1.5, 15], "600 K": [0.75, 0.49, 1.5, 14], "900 K": [2.2, 1.8, 1.8, 13]}, "conductivity_over_relaxation_time_by_axis_1e18_per_ohm_m_s": {"a": {"300 K": [0.042, 0.2, 1.8, 17], "600 K": [0.84, 0.55, 1.7, 15], "900 K": [2.3, 2.0, 2.0, 14]}, "c": {"300 K": [0.022, 0.089, 0.91, 10], "600 K": [0.59, 0.36, 1.0, 9.7], "900 K": [1.8, 1.5, 1.3, 9.3]}}, "undoped_seebeck_coefficient_microvolt_per_K": {"300 K": -231, "600 K": -133, "900 K": -108}, "undoped_seebeck_coefficient_with_scattering_by_density_of_states_microvolt_per_K": {"300 K": -201, "600 K": -96, "900 K": -69}, "undoped_seebeck_coefficient_by_axis_microvolt_per_K": {"a": {"300 K": -225, "600 K": -127, "900 K": -102}, "c": {"300 K": -248, "600 K": -148, "900 K": -123}}, "undoped_conductivity_over_relaxation_time_1e18_per_ohm_m_s": {"300 K": 0.082, "600 K": 0.83, "900 K": 2.2}, "undoped_conductivity_over_relaxation_time_by_axis_1e18_per_ohm_m_s": {"a": {"300 K": 0.093, "600 K": 0.91, "900 K": 2.4}, "c": {"300 K": 0.058, "600 K": 0.65, "900 K": 1.8}}, "undoped_carriers_of_each_sign_per_cm3": {"300 K": 2.2e+17, "600 K": 3.3e+18, "900 K": 1.2e+19}, "fermi_level_below_the_valence_band_top_eV": {"300 K": [-0.1, -0.04, 0.03, 0.15], "600 K": [-0.21, -0.15, -0.04, 0.12], "900 K": [-0.29, -0.26, -0.12, 0.08]}, "conductivity_mass_in_electron_masses": {"300 K": [1.7, 1.8, 1.8, 1.9], "600 K": [1.9, 1.9, 1.9, 2.1], "900 K": [2.1, 2.1, 2.1, 2.2]}, "seebeck_mass_in_electron_masses": {"300 K": [2.3, 2.3, 2.6, 2.8], "600 K": [2.8, 2.8, 2.8, 3.0], "900 K": [3.1, 3.1, 3.1, 3.3]}, "highest_power_factor_over_relaxation_time_1e10_W_per_m_K2_s": {"300 K": 11, "600 K": 30, "900 K": 51}, "doping_at_that_power_factor_per_cm3": {"300 K": 4e+20, "600 K": 1e+21, "900 K": 1e+21}, "seebeck_coefficient_at_that_power_factor_microvolt_per_K": {"300 K": 127, "600 K": 150, "900 K": 202}, "gap_of_these_bands_eV": 0.15}, "structure": {"cell": {"a": 3.652, "c": 5.626}, "sites": [["Cd", "2b", "1/3", "2/3", 0], ["O", "2b", "1/3", "2/3", 0.3947]], "relaxed_in": "r²SCAN", "starting_structure": "a calculated one from the Open Quantum Materials Database"}, "ground_state": {"method": "r²SCAN", "program": "dft", "energy_above_hull_meV_per_atom": 78, "magnetic_order": "none"}, "notes_on_the_results": {"notes": ["The undoped crystal's own electrons and holes change the coefficient by 10 μV/K or more up to 10¹⁹ per cm³ at 300 K, up to 10²⁰ at 600 K and up to 10²⁰ at 900 K, and the second set's often at heavier doping and lower temperature too. Those values, of which some even have their sign reversed, hang on the gap, and on giving electrons and holes the same relaxation time. r²SCAN usually makes a gap too narrow. HSE06 gives these bands a gap of 1.10 eV.", "The bands have a gap of 0.15 eV, against a gap of 0.18 eV without spin–orbit coupling.", "Within 0.3 eV of their top, the valence bands have maxima at Γ (one valley), at Γ (one valley, 0.05 eV lower) and at Γ (one valley, 0.20 eV lower).", "The highest power factor is sought among the dopings of 10¹⁷ to 10²¹ per cm³ that give the coefficient the carriers' own sign, and leave the Fermi level within 0.5 eV of the gap. At 600 and 900 K it is still rising at one of those limits.", "The remaining notes are on the crystal's structure and ground state.", "The crystal's relaxation began in space group Cmc2_1 with 4 atoms in the primitive cell, and ended within 0.03 Å of the higher symmetry of space group P6_3mc.", "Started from a learned potential's guess instead, DFT relaxes the crystal into another form, with space group P6_3/mmc and 15.32 Å³ per atom, which is 30 meV per atom lower.", "The crystal lies 78 meV per atom above another structure of this formula, a measured one (COD 9006671) in space group Fm-3m."]}, "run_times": {"this_property": ["r²SCAN+SOC single point with band energies (4 atoms, 288 k-points, bands at 111 k-points): 6 s on 16 vCPUs (AMD EPYC).", "r²SCAN+SOC single point with band energies, 3 runs (4 atoms, 288 k-points): from 11 s (bands at 36 k-points) to 13 s (bands at 9 k-points) on 4 vCPUs, summing to 36 s.", "BoltzTraP2, band interpolation and Boltzmann transport (4 atoms, 12 bands, 150 irreducible k-points): 36 s on 4 vCPUs (Intel Xeon).", "BoltzTraP2, band interpolation and search for valleys (4 atoms, 12 bands, 150 irreducible k-points): 37 s on 4 vCPUs (Intel Xeon).", "Together these used 8.9 vCPU-minutes."]}}